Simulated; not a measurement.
{"subject": "Diffusion of one Pb adatom on bare α-Al₂O₃(0001)", "series": ["Adatoms on bare α-Al₂O₃(0001), in which the adatom changes", "Pb adatoms on bare faces of compounds and semiconductors, in which the substrate changes"], "substrate": "The cell has Al₅₆O₈₄ and one adatom, in 12.58 × 12.58 Å at 120°, and is 22.3 Å high. The slab was cut from the bulk crystal, with 4 Al–O₃–Al layers, of which the lowest is held. Its back is bare. Its lattice constants are r²SCAN+rVV10's. The clean slab was relaxed in each semilocal method, also from one random shake, which found nothing lower by over 0.02 eV.", "method": {"r²SCAN+rVV10": "Plane-wave PAW in the DFT code, with a cutoff of 570 eV (the middle of a smooth one), 2 × 2 k-points centred on Γ, Gaussian smearing of 0.01 eV extrapolated to zero, and a dipole correction. Spin is collinear, with a free moment. Each site and saddle is converged to 0.03 eV/Å on DFT's own forces, and each saddle's DFT curvature along its path is negative or nearly zero, unless a doubt says otherwise. Forces had an SCF tolerance of 1e-6 eV an atom, which is looser than the default. Each energy had the default, and the program's search for lower electronic states.", "rev-vdW-DF2": "Converged in the same way in the same cell, with a cutoff of 510 eV. r²SCAN+rVV10's points didn't give its barriers, so it had a search of its own, from those paths.", "PBEsol": "Converged in the same way in the same cell, with a cutoff of 510 eV. r²SCAN+rVV10's points didn't give its barriers, so it had a search of its own, from those paths.", "HSE06+D3(BJ)": "Single points on r²SCAN+rVV10's structures, at 510 eV, with the search for lower electronic states. D3 has its published weights, under which its coefficients can jump along a path, so the barriers are HSE06's without it. Only each route's highest saddle was repeated.", "search": "The learned potential PET-MAD-S v1.6.0 and then PET-OMat-S v1.0.0, corrected to this case's 109 r²SCAN+rVV10 points, proposed the structures. From 11 unlike places it found 4 sites and traced 9 paths between sites. Exchange with the surface's atoms isn't covered. Every energy here is DFT's, but which sites a saddle joins, and the stability of each point in other directions, rest on that corrected potential. Routes that stop at a minimum beneath the surface weren't sought.", "left_out": "The energies have no zero-point or thermal part, and no spin–orbit coupling. The cell is neutral, and the surface has no defects but those named."}, "known_errors": ["Against 87 measured barriers on flat faces, mostly of metals, r²SCAN+rVV10's median error is 26% (0.08 eV), more often too high than too low, which misses our mark of 20%. Between cases that share an adatom or a substrate and differ by over 0.1 eV, it has the right order in 169 of 186 pairs, with a mean error of 47% of the mean difference. The measurements have errors too, and those of different laboratories sometimes differ severalfold. Only 9 of them aren't on metals (Ge(001), Si(001), TiO2(110), graphene), and there the median error is 31% (0.09 eV), or 26% in PBEsol.", "Against 26 measured adsorption energies of metal atoms, nearly all on metals, r²SCAN+rVV10's median error is 26% (0.53 eV; always guessing the measured median gives 15%), and it binds too strongly in 21. That misses our mark of 10%.", "A harder search from other starts, begun on another potential, was made for 19 random cases of this sort (4 slower ones, on the less symmetric faces above all, had not ended, and may do worse). It changed 1 of 18 barriers by over 0.03 eV (+0.12 eV), and 3 more had a value in only one of the searches. Rearranged structures are only met by chance, and it met one over 0.1 eV below the usual search's lowest in 4 of those cases. In one its lowest site was 0.1 eV (3%) lower.", "Thicker or wider slabs of this sort weren't tried with an adatom."], "meanings": "An adsorption energy is from the clean slab and the free atom, and is negative where the atom binds. A barrier for hopping is the highest saddle on the lowest route that was found from the adatom's lowest site to a copy of it, less that site's energy. A structure counts as rearranged, and not as a site, if an atom of the slab has left its place, or if the adatom lies over 2 Å below where it would touch the slab from above (by covalent radii).", "energies_eV": {"barrier for hopping, in the easiest direction": {"rev-vdW-DF2": 0.271, "PBEsol": 0.283}, "adsorption energy": {"r²SCAN+rVV10": -1.699, "rev-vdW-DF2": -1.805, "PBEsol": -1.805, "HSE06+D3(BJ)": -1.698}}, "not_found": ["The barrier for hopping in the easiest direction isn't given in r²SCAN+rVV10 and HSE06, as r²SCAN+rVV10's lowest route runs below the site from which it starts, by 0.14 eV on the corrected potential (though DFT converged no well as deep), so the atom may be trapped on the way. That route's top lies 0.29 and 0.13 eV above the site."], "agreement_between_methods": ["The barrier for hopping spans 0.012 eV among these 2 methods, or 4% of their mean size.", "The adsorption energy spans 0.107 eV among these 4 methods, or 6% of their mean size.", "They agree on the sign of each energy that more than one of them gives."], "rates_per_second": {"about": "At 25, 100, 250 and 400 °C, for crossing one copy of that saddle from the site that its barrier counts from, by transition-state theory with no tunnelling or recrossing. Every method takes r²SCAN+rVV10's prefactors, which treat the adatom alone, on a held slab, as a quantum harmonic oscillator. The prefactors haven't been checked against measurements, and an error of 0.1 eV in a barrier changes a rate 49-fold at 25 °C and 5.6-fold at 400 °C.", "hopping, in the easiest direction": {"prefactor": "9.6e11, 9.6e11, 9.6e11, 9.6e11 (from vibrations of 1.1, 1.7 and 3.2 THz at the site, and 2.0 and 3.1 THz across the saddle)", "rev-vdW-DF2": "2.5e7, 2.1e8, 2.3e9, 8.9e9", "PBEsol": "1.6e7, 1.4e8, 1.8e9, 7.3e9", "fastest_over_slowest": "1.6, 1.5, 1.3, 1.2"}}, "sites_and_saddles_in_r²SCAN+rVV10": {"lowest site": {"nearest_neighbours_A": "1 O at 2.36, 1 O at 2.64, 1 O at 2.66, 1 Al at 2.93, 1 Al at 3.08, 1 Al at 3.30", "height_over_the_clean_slab's_outermost_atom_A": 1.88, "most_displaced_atom_of_the_slab": "Al, by 0.51 Å", "adatom's_Bader_charge_e": 0.49, "adatom's_Hirshfeld_moment_muB": 0.04, "highest_filled_and_lowest_empty_level_at_the_sampled_k_points_from_the_vacuum_eV": {"r²SCAN+rVV10": [-4.3, -2.74], "HSE06+D3(BJ)": [-4.42, -2.59]}, "atoms_around_the_adatom_A": "Pb 0.00 0.00 0.00; O 1.12 -0.32 -2.05; O -0.53 1.64 -2.00; O -1.44 -0.75 -2.11; Al 2.41 0.75 -1.49; Al -1.19 -2.38 -1.55; Al -0.29 0.19 -3.28; O 0.34 -2.95 -2.05; O 2.14 2.35 -2.04; Al 1.49 -1.88 -2.92; Al -2.09 2.30 -2.39; Al 0.63 2.77 -2.85; O -3.38 1.21 -2.06; Al -3.01 -0.33 -2.88"}, "saddle of the hop, whose barrier isn't given": {"energy_over_the_lowest_site_eV": 0.291, "nearest_neighbours_A": "1 O at 2.52, 1 O at 2.59, 1 Al at 2.69", "height_over_the_clean_slab's_outermost_atom_A": 2.09, "most_displaced_atom_of_the_slab": "Al, by 0.45 Å", "adatom's_Bader_charge_e": 0.18, "adatom's_Hirshfeld_moment_muB": 0.0, "highest_filled_and_lowest_empty_level_at_the_sampled_k_points_from_the_vacuum_eV": {"r²SCAN+rVV10": [-3.98, -2.71], "HSE06+D3(BJ)": [-4.23, -2.43]}, "adatom's_rough_share_of_the_motion_along_the_path": 0.8, "atoms_around_the_adatom_A": "Pb 0.00 0.00 0.00; O 0.98 -0.93 -2.13; O -0.85 0.99 -2.23; Al 0.45 2.09 -1.64; O -1.61 -1.62 -2.24; Al -0.51 -0.51 -3.16; O 1.94 1.49 -2.31; Al 1.29 -2.62 -2.13; Al -3.21 -1.07 -2.14; Al 2.19 0.03 -3.39; O -3.46 0.60 -2.22"}, "other site 1": {"energy_over_the_lowest_site_eV": 0.005, "nearest_neighbours_A": "1 O at 2.29, 1 O at 2.86, 1 Al at 2.87, 1 Al at 2.94", "height_over_the_clean_slab's_outermost_atom_A": 1.97, "most_displaced_atom_of_the_slab": "Al, by 0.38 Å", "adatom's_Bader_charge_e": 0.21, "adatom's_Hirshfeld_moment_muB": 0.0, "highest_filled_and_lowest_empty_level_at_the_sampled_k_points_from_the_vacuum_eV": {"r²SCAN+rVV10": [-4.43, -3.01]}, "atoms_around_the_adatom_A": "Pb 0.00 0.00 0.00; O -0.53 0.53 -2.16; O 1.11 -1.50 -2.18; Al -2.12 1.09 -1.59; Al 2.39 -0.46 -1.66; O -1.43 -1.88 -2.08; O 2.12 1.17 -2.15; Al -0.27 -0.98 -3.35; Al 0.63 1.62 -3.05; O 0.22 3.11 -2.10; O -3.36 0.05 -2.12; O -2.35 2.71 -2.11"}, "other site 2": {"energy_over_the_lowest_site_eV": 0.052, "nearest_neighbours_A": "1 O at 2.46, 1 O at 2.48, 1 Al at 2.72", "height_over_the_clean_slab's_outermost_atom_A": 1.96, "most_displaced_atom_of_the_slab": "Al, by 0.51 Å", "adatom's_Bader_charge_e": 0.32, "adatom's_Hirshfeld_moment_muB": 0.0, "highest_filled_and_lowest_empty_level_at_the_sampled_k_points_from_the_vacuum_eV": {"r²SCAN+rVV10": [-3.89, -2.55]}, "atoms_around_the_adatom_A": "Pb 0.00 0.00 0.00; O 0.96 -0.75 -2.14; O -0.66 1.22 -2.05; Al 2.27 0.33 -1.46; O -1.61 -1.18 -2.15; Al -0.41 -0.26 -3.32; O 2.00 1.89 -2.17; Al -1.37 -2.85 -1.98; Al 0.49 2.33 -2.95; Al -2.24 1.85 -2.47; Al 1.36 -2.30 -2.97; O 0.22 -3.40 -2.10"}}, "in_the_other_searches": {"rev-vdW-DF2": {"lowest site": {"nearest_neighbours_A": "1 O at 2.31, 1 O at 2.85, 1 Al at 2.89, 1 Al at 2.95", "size_of_the_adatom's_moment_muB": 0.0}, "saddle of the easiest hop": {"nearest_neighbours_A": "1 O at 2.56, 1 O at 2.57, 1 Al at 2.70", "size_of_the_adatom's_moment_muB": 0.0}}, "PBEsol": {"lowest site": {"nearest_neighbours_A": "1 O at 2.29, 1 O at 2.78, 1 Al at 2.87, 1 Al at 2.93, 1 O at 3.00, 1 O at 3.30, 1 Al at 3.43", "size_of_the_adatom's_moment_muB": 0.0}, "saddle of the easiest hop": {"nearest_neighbours_A": "1 O at 2.39, 1 Al at 2.75", "size_of_the_adatom's_moment_muB": 0.0}}}, "clean_surface": {"band_edges_on_a_Γ_centred_3x3_mesh_from_the_vacuum_eV": {"r²SCAN+rVV10": [-6.64, -1.28], "HSE06+D3(BJ)": [-7.36, -1.19]}, "the_same_at_the_k_points_of_the_adatom's_runs,_which_can_miss_the_edges": {"r²SCAN+rVV10": [-6.65, -1.28], "HSE06+D3(BJ)": [-7.36, -1.19]}}, "free_atom": {"moment_muB": {"r²SCAN+rVV10": 2.0, "rev-vdW-DF2": 2.0, "PBEsol": 2.0, "HSE06+D3(BJ)": 2.0}, "has_fractional_occupations_in": ["rev-vdW-DF2", "PBEsol"]}, "run_times": ["r²SCAN+rVV10 relaxation of a clean slab (140 atoms): 122 s on 16 vCPUs (AMD EPYC).", "search for sites and paths on the learned potential PET-MAD-S v1.6.0 (141 atoms): 380 s on 16 vCPUs (AMD EPYC).", "r²SCAN+rVV10 single points that steer the search in the DFT code, 21 runs (141 atoms): 15 to 39 s each on one H100.", "search for sites and paths on the learned potential PET-OMat-S v1.0.0, corrected to the DFT points so far, 14 runs (141 atoms): 160 to 10,346 s each on 16 vCPUs (AMD EPYC, Intel Xeon).", "r²SCAN+rVV10 points that settle a minimum, and its search for lower states, in the DFT code, 4 runs (141 atoms): 49 to 117 s each on one H100.", "r²SCAN+rVV10 points that settle a saddle, and its search for lower states, in the DFT code, 3 runs (141 atoms): 218 to 270 s each on one H100.", "r²SCAN+rVV10 single point of a clean slab, with the search for lower states, in the DFT code (140 atoms): 86 s on 16 vCPUs (AMD EPYC).", "r²SCAN+rVV10 states of a free atom in the DFT code (1 atoms): 298 s on 8 vCPUs (AMD EPYC).", "r²SCAN+rVV10 single point of a clean slab, for its band edges, in the DFT code (140 atoms): 7 s on one H200.", "r²SCAN+rVV10 single points for the adatom's vibrations in the DFT code, 2 runs (141 atoms): 18 to 31 s each on one H100.", "rev-vdW-DF2 relaxation of a clean slab, 2 runs (140 atoms): 38 to 156 s each on 16 vCPUs (AMD EPYC).", "rev-vdW-DF2 single point of a clean slab, with the search for lower states, in the DFT code (140 atoms): 111 s on 16 vCPUs (AMD EPYC).", "rev-vdW-DF2 states of a free atom in the DFT code (1 atoms): 73 s on 8 vCPUs (AMD EPYC).", "rev-vdW-DF2 points that settle a minimum, and its search for lower states, in the DFT code, 4 runs (141 atoms): 38 to 107 s each on one H100.", "rev-vdW-DF2 points that settle a saddle, and its search for lower states, in the DFT code, 3 runs (141 atoms): 140 to 190 s each on one H100.", "rev-vdW-DF2 single points that steer the search in the DFT code, 5 runs (141 atoms): 17 to 34 s each on one H100.", "PBEsol relaxation of a clean slab, 2 runs (140 atoms): 20 to 128 s each on 16 vCPUs (AMD EPYC).", "PBEsol single point of a clean slab, with the search for lower states, in the DFT code (140 atoms): 84 s on 16 vCPUs (AMD EPYC).", "PBEsol states of a free atom in the DFT code (1 atoms): 90 s on 8 vCPUs (AMD EPYC).", "PBEsol points that settle a minimum, and its search for lower states, in the DFT code, 4 runs (141 atoms): 36 to 75 s each on one H100.", "PBEsol points that settle a saddle, and its search for lower states, in the DFT code, 5 runs (141 atoms): 86 to 208 s each on one H100.", "PBEsol single points that steer the search in the DFT code, 6 runs (141 atoms): 10 to 32 s each on one H100.", "HSE06+D3(BJ) single point of a clean slab, with the search for lower states, in the DFT code (140 atoms): 36 s on one H200.", "HSE06+D3(BJ) states of a free atom in the DFT code (1 atoms): 177 s on 8 vCPUs (AMD EPYC).", "HSE06+D3(BJ) single point of a clean slab, for its band edges, in the DFT code (140 atoms): 9 s on one H200.", "HSE06+D3(BJ) single points, with the search for lower states, in the DFT code (141 atoms): 74 s on one H100."]}